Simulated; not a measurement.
{"formula": "C8H9BrF3NO", "space_group": "P1", "property": "effective masses", "method": {"name": "r²SCAN+rVV10 without spin–orbit coupling or phonons, as the bare bands' conductivity masses, averaged over each edge's carriers at 300 K", "program": "The DFT code and BoltzTraP2 26.3.1"}, "notes": ["A carrier's mass is the harmonic mean over directions.", "The distance to the next band is the least at one k-point, among the states within 0.1 eV of the edge.", "A density-of-states mass gives the effective density of states at 300 K, and can lie under the conductivity mass where a band isn't parabolic.", "Values are capped at 50 mₑ. A heavier mass is only rough, and the interpolation's noise can make it far too light.", "Coordinates of k are in the reciprocal axes of the conventional cell.", "The remaining notes are on the crystal's structure and ground state.", "In a crystal of molecules, the gap in r²SCAN+rVV10 was typically 35 to 45% narrower than by G₀W₀ in our tests."], "caution": "The crystal's structure or ground state is in some doubt; see the notes after the results.", "structure": {"cell": {"a": 4.954, "b": 7.467, "c": 13.318, "alpha": 102.26, "beta": 92.65, "gamma": 106.15}, "sites": [["C", "1a", 0, 0, 0], ["C", "1a", 0.0297, 0.9587, 0.4654], ["C", "1a", 0.0701, 0.3502, 0.3986], ["C", "1a", 0.1047, 0.4802, 0.3234], ["C", "1a", 0.174, 0.1399, 0.9664], ["C", "1a", 0.2308, 0.7697, 0.902], ["C", "1a", 0.2902, 0.9011, 0.8277], ["C", "1a", 0.3666, 0.113, 0.8847], ["C", "1a", 0.5399, 0.4031, 0.6808], ["C", "1a", 0.583, 0.2983, 0.7657], ["C", "1a", 0.6476, 0.2579, 0.2284], ["C", "1a", 0.7057, 0.1159, 0.262], ["C", "1a", 0.819, 0.4636, 0.2688], ["C", "1a", 0.8986, 0.8422, 0.5437], ["C", "1a", 0.9435, 0.1386, 0.3421], ["C", "1a", 0.9778, 0.7927, 0.9585], ["H", "1a", 0.1074, 0.0858, 0.304], ["H", "1a", 0.102, 0.8691, 0.7733], ["H", "1a", 0.1916, 0.6208, 0.8602], ["H", "1a", 0.2117, 0.6284, 0.364], ["H", "1a", 0.1634, 0.2426, 0.7866], ["H", "1a", 0.2718, 0.366, 0.4415], ["H", "1a", 0.2381, 0.4392, 0.2649], ["H", "1a", 0.4146, 0.805, 0.9593], ["H", "1a", 0.4623, 0.881, 0.7824], ["H", "1a", 0.4748, 0.2251, 0.1679], ["H", "1a", 0.5857, 0.1625, 0.921], ["H", "1a", 0.6455, 0.9978, 0.4333], ["H", "1a", 0.6996, 0.538, 0.3213], ["H", "1a", 0.7811, 0.7221, 0.9068], ["H", "1a", 0.8443, 0.5339, 0.2041], ["H", "1a", 0.9294, 0.3871, 0.455], ["H", "1a", 0.8744, 0.0358, 0.0616], ["H", "1a", 0.9579, 0.7219, 0.023], ["O", "1a", 0.2816, 0.9872, 0.4553], ["O", "1a", 0.8211, 0.2891, 0.7872], ["N", "1a", 0.3543, 0.2287, 0.8098], ["N", "1a", 0.8487, 0.0204, 0.4156], ["Br", "1a", 0.2113, 0.4018, 0.0306], ["Br", "1a", 0.4914, 0.8554, 0.1999], ["F", "1a", 0.0743, 0.753, 0.574], ["F", "1a", 0.2675, 0.3719, 0.648], ["F", "1a", 0.6696, 0.3475, 0.5994], ["F", "1a", 0.6513, 0.7094, 0.5033], ["F", "1a", 0.6556, 0.5937, 0.7165], ["F", "1a", 0.8475, 0.959, 0.6277]], "relaxed_in": "r²SCAN+rVV10", "starting_structure": "a measured one from the Crystallography Open Database"}, "values": {"electron_mass_mₑ": 3.2, "electron_masses_by_direction_mₑ": {"at 13° from the normal to the ac plane": 1.3, "along a": 7.9, "normal to the ab plane": "over 50"}, "electron_density_of_states_mass_mₑ": 4.3, "effective_density_of_conduction_states_at_300_K_per_cm3": 2.3e+20, "conduction_bottom_at": "zone-boundary point k = (0, 0.5, 0)", "distance_to_the_next_conduction_band_eV": 0.05, "hole_mass_mₑ": 13, "hole_masses_by_direction_mₑ": {"along b": 4.7, "at 6° from the normal to the bc plane": "over 50", "normal to the ab plane": "over 50"}, "hole_density_of_states_mass_mₑ": 11, "effective_density_of_valence_states_at_300_K_per_cm3": 9.6e+20, "valence_top_at": "zone-boundary point k = (0, 0, 0.5)", "distance_to_the_next_valence_band_eV": 0.03}, "ground_state": {"method": "r²SCAN+rVV10", "program": "dft", "energy_above_hull_meV_per_atom": 280, "magnetic_order": "none"}, "notes_on_the_results": {"notes": ["Electrons, whose edge lies at the zone-boundary point k = (0, 0.5, 0): 1.26 mₑ at 13° from the normal to the ac plane, 7.88 along a and 260 normal to the ab plane, with a harmonic mean of 3.25. Their density-of-states mass, with all bands and valleys, is 4.32 mₑ. At the edge's own wavevector, the next band lies 0.16 eV higher. Among the states within 0.1 eV of the edge, that vertical distance falls to about 0.05 eV.", "Holes, whose edge lies at the zone-boundary point k = (0, 0, 0.5): 4.70 mₑ along b, 51 at 6° from the normal to the bc plane and 25000 normal to the ab plane, with a harmonic mean of 12.9. Their density-of-states mass, with all bands and valleys, is 11.4 mₑ. At the edge's own wavevector, the next band lies 0.18 eV lower. Among the states within 0.1 eV of the edge, that vertical distance falls to about 0.03 eV.", "The remaining notes are on the crystal's structure and ground state.", "The crystal's relaxation moved far from the starting structure.", "Its volume ends 8% smaller than in the measured structure from which it began. The calculation leaves out thermal and zero-point expansion."], "on_the_method": {"known_error": "We have no test on crystals of molecules or on bands as narrow as its electrons' and holes', whose masses depend strongly on the functional, and whose real carriers often hop as small polarons."}}, "run_times": {"this_property": ["r²SCAN+rVV10 single point with band energies, 6 runs (46 atoms, 24 k-points): from 11 s (bands at 1 k-point) to 79 s (bands at 320 k-points) on 16 vCPUs, summing to 4.7 min.", "BoltzTraP2, band interpolation and Boltzmann transport (46 atoms, 5 bands, 593 irreducible k-points): 9 s on 4 vCPUs (AMD EPYC).", "Together these used 75 vCPU-minutes."]}}